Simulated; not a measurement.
{"formula": "NaHg2F6", "space_group": "C2/m", "property": "magnetic ground state among collinear orders", "method": {"name": "r²SCAN+rVV10", "program": "dft", "known_error": "On oxides and halides that come out as metals without a U in our tests, it told rightly whether a magnet has a net moment or is an antiferromagnet in 25 of 44, and gave moments to 32 of 38 that have no magnetic order. Its competing phases and elements may have used any of our builds. Put on one zero, their energies agreed within 0.13 meV per atom in nine of ten, but about one magnetic run in fifty ended in another state."}, "notes": ["The moments are spins alone, and a site's is that within a sphere whose radius is about 0.4 of its atom's shortest bond.", "A label such as F1 counts that element's sites, in the structure's order.", "The values leave out spin–orbit coupling.", "Without a U, r²SCAN+rVV10 can turn an insulating oxide or halide with moments into a metal.", "r²SCAN+rVV10 can give a metal moments that are too large, or that the real one lacks, and can choose the wrong order."], "caution": "Some of these results are doubtful; see the notes after them.", "values": {"magnetic_order": "antiferromagnetic", "kind_of_order_is_decided_in_this_method": false, "net_moment_μB_per_formula_unit": 0.0, "site_moments_μB": {"Hg": [0.11, -0.11], "F1": [0.04, -0.04], "F2": [0.1, -0.1], "F3": [0.07, -0.07]}, "list_of_orders": [{"order": "the ground state's order (spins opposed in all of the Hg–Hg pairs at 3.63 Å, none at 3.67 Å and none at 4.92 Å)", "energy_meV_per_magnetic_atom": -10.0}, {"order": "spins opposed in all of the Hg–Hg pairs at 3.63 Å, all at 3.67 Å and all at 4.92 Å", "energy_meV_per_magnetic_atom": -9.6}, {"order": "parallel spins", "energy_meV_per_magnetic_atom": -7.0}, {"order": "no moments", "energy_meV_per_magnetic_atom": 0}]}, "structure": {"cell": {"a": 11.136, "b": 4.344, "c": 7.021, "beta": 122.11}, "sites": [["Na", "2a", 0, 0, 0], ["Hg", "4i", 0.1922, 0, 0.6514], ["F", "4i", 0.0186, 0, 0.3262], ["F", "4i", 0.2822, 0, 0.3591], ["F", "4i", 0.3678, 0, 0.964]], "relaxed_in": "r²SCAN+rVV10", "starting_structure": "a calculated one from the Alexandria database"}, "ground_state": {"method": "r²SCAN+rVV10", "program": "dft", "energy_above_hull_meV_per_atom": 108}, "notes_on_the_results": {"notes": ["By their coarse meshes of k-points, the list's energies can be several meV off.", "Another structure of this formula, one from Alexandria in space group Pnnm, lies 15 meV per atom below the crystal.", "The magnetic order is undecided, since the lowest states are too close to rank with confidence. One of them has a net moment of 0.5 μB per formula unit, and the values are for another. Spins are opposed in all of the Hg–Hg pairs at 3.63 Å and in none at 3.72 Å. The spins form (100) layers 1.1 to 3.6 Å apart, two up and two down. The pairs that F bridges at over 140° are Hg–F–Hg at 4.34 Å (163°), all parallel.", "This is the lowest state found from 14 collinear starts. The list's distances and energies, per Hg, are from rougher runs with fewer k-points, on the structure relaxed from parallel spins. With the two compared states relaxed and with the full k-points, this state lies 0.3 meV per Hg below the state without moments. The list leaves out further states, from +6.2 up."]}}